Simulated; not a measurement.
{"formula": "Zn(AsF6)2", "space_group": "P-1", "property": "lattice thermal conductivity", "of": {"temperature_K": 300}, "method": {"name": "the phonons' Boltzmann equation with three-phonon, four-phonon and isotope scattering, and wave-like tunnelling between branches, on forces from r²SCAN+rVV10", "program": "The DFT code, phono3py 4.13 and FourPhonon 1.3, with our own scripts for the force constants", "known_error": "In our test of r²SCAN+rVV10 near 300 K on 14 crystals of layers or chains, and none of molecules, it was typically a factor of 1.4 from the measured value, and mostly too high."}, "notes": ["The crystal is taken as perfectly ordered, and any mixing of its elements on one kind of site, as in a solid solution, would usually lower the conductivity, and greatly if their masses differ widely.", "The conductivity is a mean over directions, for the perfect lattice as it is at 0 K, whether or not that survives to this temperature.", "The force constants were fitted to the forces in 142 randomly displaced supercells, with Born charges found by perturbation theory with r²SCAN.", "The strongest bonds set the cubic forces' share, which says little of a loosely held atom.", "The carriers' medians are weighted by the heat that each mode carries, and that of the free path needn't be the product of the other two. These medians follow whichever modes still carry the heat, so more scattering can raise them.", "Branches are counted from the lowest at each wavevector.", "The phonons' mesh has 495 wavevectors, and a listed mode's share of the heat is that of all its equivalent wavevectors together. The modes nearest Γ also stand for the longer waves that the mesh misses, so their shares, and those of the lowest frequencies, depend on the mesh. The four-phonon rates are sampled at random, so the lifetime and share of a mode that is scattered mostly that way can be far off.", "Tunnelling between branches is in the conductivity, and is left out of the shares of the heat and of the medians.", "An element's sites are numbered in the order in which the structure lists them.", "Wavevectors q are in the reciprocal axes of the conventional cell.", "The remaining notes are on the crystal's structure and ground state.", "The gap of a halide in r²SCAN+rVV10 is typically 25 to 35% too narrow, by our tests."], "caution": "Some of these results are doubtful; see the notes after them.", "values": {"conductivity_W_per_m_K": 1.4, "conductivity_by_axis_W_per_m_K": {"a": null, "b": null, "c": null}, "principal_conductivities_W_per_m_K": [null, null, 1.9], "isotopically_pure_conductivity_W_per_m_K": 1.4, "conductivity_in_100_nm_grains_W_per_m_K": 1.3, "frequency_below_which_heat_is_carried_in_100_nm_grains_cm-1": {"50%": 51, "90%": 205}, "percent_of_heat_by_the_lowest_three_branches_in_100_nm_grains": 77, "lattice_thermal_diffusivity_mm2_per_s": 0.52, "isochoric_heat_capacity_MJ_per_m3_K": 2.74, "heat_carriers": {"median_free_path_nm": 10, "median_speed_km_per_s": 1.9, "median_lifetime_ps": 4.8, "percent_of_heat_capacity_that_carries_half_the_heat": 1.1}, "frequency_below_which_heat_is_carried_cm-1": {"50%": 45, "90%": 168}, "percent_of_heat_by_frequency_cm-1": {"0 to 50": 55, "50 to 100": 31, "100 to 150": 3, "150 to 200": 2, "200 to 250": 1, "250 to 300": 1, "300 to 350": 0, "350 to 400": 2, "over 400": 5}, "percent_of_heat_by_branch": {"1": 24, "2": 29, "3": 28, "4": 3, "5": 2, "6": 1, "7 to 45": 14}, "modes_that_carry_the_most_heat": [{"branch": 3, "at": "q = (0, 1/9, 0)", "equivalent_wavevectors": 2, "frequency_cm-1": 36, "speed_km_per_s": 4.0, "lifetime_ps": 14, "percent_of_heat": 3.3}, {"branch": 3, "at": "q = (1/11, 1/9, 0)", "equivalent_wavevectors": 2, "frequency_cm-1": 31, "speed_km_per_s": 3.8, "lifetime_ps": 14, "percent_of_heat": 2.9}, {"branch": 3, "at": "q = (1/11, 0, 0)", "equivalent_wavevectors": 2, "frequency_cm-1": 27, "speed_km_per_s": 3.7, "lifetime_ps": 12, "percent_of_heat": 2.2}, {"branch": 3, "at": "q = (0, 1/9, 1/5)", "equivalent_wavevectors": 2, "frequency_cm-1": 38, "speed_km_per_s": 3.8, "lifetime_ps": 7.0, "percent_of_heat": 1.5}, {"branch": 2, "at": "q = (1/11, 0, 0)", "equivalent_wavevectors": 2, "frequency_cm-1": 15, "speed_km_per_s": 2.1, "lifetime_ps": 27, "percent_of_heat": 1.5}, {"branch": 1, "at": "q = (1/11, 1/9, 0)", "equivalent_wavevectors": 2, "frequency_cm-1": 16, "speed_km_per_s": 2.2, "lifetime_ps": 20, "percent_of_heat": 1.3}, {"branch": 2, "at": "q = (1/11, 1/9, 0)", "equivalent_wavevectors": 2, "frequency_cm-1": 18, "speed_km_per_s": 2.4, "lifetime_ps": 16, "percent_of_heat": 1.3}, {"branch": 2, "at": "q = (0, 1/9, 0)", "equivalent_wavevectors": 2, "frequency_cm-1": 20, "speed_km_per_s": 2.3, "lifetime_ps": 17, "percent_of_heat": 1.2}], "heat_capacity_weighted_anharmonic_linewidth_percent_of_frequency": 3.4, "cubic_forces_at_classical_thermal_displacements_percent_of_harmonic": 15, "four_phonon_percent_of_heat_carrying_phonons_scattering": 19, "tunnelling_percent_of_conductivity": 17}, "structure": {"cell": {"a": 4.804, "b": 5.192, "c": 8.325, "alpha": 74.56, "beta": 89.83, "gamma": 62.46}, "sites": [["Zn", "1a", 0, 0, 0], ["As", "2i", 0.2598, 0.5072, 0.7388], ["F", "2i", 0.0206, 0.2723, 0.4304], ["F", "2i", 0.0051, 0.7221, 0.8674], ["F", "2i", 0.0758, 0.2701, 0.7987], ["F", "2i", 0.437, 0.7295, 0.7132], ["F", "2i", 0.4753, 0.7338, 0.0648], ["F", "2i", 0.4846, 0.736, 0.3586]], "relaxed_in": "r²SCAN+rVV10", "starting_structure": "a guess, made by putting other elements into another crystal's structure, and relaxing or resizing it with learned potentials"}, "ground_state": {"method": "r²SCAN+rVV10", "program": "dft", "energy_above_hull_meV_per_atom": 0, "magnetic_order": "none"}, "notes_on_the_results": {"notes": ["The direction of the lowest principal value lies 4° from the normal to a and b.", "The lowest value by direction isn't settled, since much of it is tunnelling between modes, which this method overestimates across weakly bound layers or chains. So only the highest counts as a value.", "The conductivity would be 26% higher without four-phonon scattering, and unchanged in the relaxation-time approximation.", "Our own correction for the longest sound waves, which phono3py's mesh samples poorly, gives 11% of the conductivity.", "The grains' walls are taken to scatter every phonon. The conductivity in grains includes 0.25 W/(m K) of tunnelling, which was calculated again with the walls' scattering added to the modes' widths.", "Tunnelling isn't calculated again for the mean values without four-phonon scattering and with one isotope of each element, but is held at 0.25 W/(m K).", "By the fitted force constants, the lowest optical mode at Γ is 79 cm⁻¹, with 65% of its kinetic energy on F (17% on F1 and 17% on F4) and 35% on As; and the lowest mode of the waves that double the cell, at q = (0, 0, 1/2), is 27 cm⁻¹, with 50% of its kinetic energy on F (10% on F5), 33% on As and 17% on Zn. Under 40 cm⁻¹ the fit can be off by tens of cm⁻¹, and can hide a weak instability. A mode can be low because its atoms are heavy, so these shares needn't show which atom is held most loosely.", "A separate calculation of its harmonic spectrum, by frozen waves, found no imaginary mode at its own wavevectors."]}, "run_times": {"this_property": ["Drawing of randomly displaced supercells: 3 s on 4 vCPUs (AMD EPYC).", "r²SCAN+rVV10 single point, 134 runs: from 4 s (45 atoms, 2×2×2 k-mesh) to 14 s (75 atoms, 2×2×2 k-mesh) on 16 vCPUs (AMD EPYC), summing to 19 min.", "r²SCAN+rVV10 single point, 12 runs (45 atoms, 6 k-points): 13 to 17 s each on 4 vCPUs (AMD EPYC), summing to 3.0 min.", "r²SCAN DFPT permittivity and Born charges with their ground state (15 atoms, 60 k-points, further k-points of its own for the field's response): 21 s on 16 vCPUs (AMD EPYC).", "phono3py and FourPhonon, phonon Boltzmann transport with three-phonon scattering and randomly sampled four-phonon processes, after a fit of force constants to given forces (15 atoms, 495 three-phonon q-points): 12 min on 16 vCPUs (AMD EPYC).", "Together these used 8.5 vCPU-hours."]}}